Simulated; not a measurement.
{"formula": "BAsO4", "space_group": "I-4", "property": "quasiparticle band gap", "method": {"name": "G₀W₀ from r²SCAN, without phonons or spin–orbit coupling, but for the values that name the coupling", "program": "dft", "known_error": "In our tests on 11 crystals to which it gave over 7 eV, G₀W₀ from r²SCAN missed the measured band gap by 0.45 eV on average and by up to 0.9, and was too wide in all five oxides and too narrow in three of four fluorides."}, "notes": ["For the gap with spin–orbit coupling, each band edge is moved as the coupling moves it in r²SCAN.", "Excitons absorb light below this gap: by some tens of meV in a covalent semiconductor, by up to several tenths of an eV in an oxide, and by 1 to 4 eV where molecular ions or separate groups, such as NO₂⁻ or VO₄³⁻, hold them.", "The DFT code gives the quasiparticle levels, and our own scripts extrapolate them in plane waves and k-points and interpolate them onto a denser mesh of k-points.", "Coordinates of k are in the reciprocal axes of the conventional cell."], "values": {"band_gap_eV": 8.3, "gap_type": "indirect", "valence_top_at": "zone-boundary point k = (0.5, 0, 0.5)", "conduction_bottom_at": "Γ", "least_direct_gap_eV": 8.75, "least_direct_gap_at": "Γ", "numerical_error_eV": 0.06, "quasiparticle_weight_at_valence_top": 0.8, "quasiparticle_weight_at_conduction_bottom": 0.84, "gap_between_the_same_states_in_r²SCAN_eV": 5.52, "gap_between_the_same_states_with_bare_exchange_eV": 16.2, "band_gap_with_spin_orbit_eV": 8.3, "least_direct_gap_with_spin_orbit_eV": 8.75}, "structure": {"cell": {"a": 4.486, "c": 6.813}, "sites": [["B", "2a", 0, 0, 0], ["As", "2c", 0, 0.5, 0.25], ["O", "8g", 0.1579, 0.2246, 0.1175]], "relaxed_in": "r²SCAN", "starting_structure": "a measured one from the Crystallography Open Database"}, "ground_state": {"method": "r²SCAN", "program": "dft", "energy_above_hull_meV_per_atom": 0, "band_gap_eV": 5.52, "magnetic_order": "none"}, "notes_on_the_results": {"notes": ["On 64 k-points, with the screening and the empty bands cut off at 100 eV, G₀W₀'s gap is an unconverged 8.10 eV. Extrapolating the mesh, from 32 and 64 points, changes that by −0.01 eV. Extrapolating the basis, by runs with harder PAW files and cutoffs of up to 400 eV on a coarser mesh, and by a remainder that is fitted to higher cutoffs in small cells, changes it by +0.21 eV. The numerical error is about ±0.06 eV, mostly from the basis.", "Leaving out phonons usually makes so wide a gap wider than the real one, but G₀W₀ itself can fall short here, and the two errors then partly cancel: against measured gaps with the phonons' narrowing removed, G₀W₀ from r²SCAN was 0.3 eV too narrow in MgO and 0.9 in LiF.", "Spin–orbit coupling changes r²SCAN's gap by under 0.02 eV.", "The remaining notes are on the crystal's structure and ground state.", "An estimate puts this formula's other structure higher. It rests on a stored DFT result in the DFT code's r²SCAN+rVV10, shifted by a fit to the scale of the DFT code's r²SCAN. Only the shift depends on a structure that a learned potential relaxed."]}, "run_times": {"this_property": ["G₀W₀@r²SCAN quasiparticle energies with their ground state, 6 runs (6 atoms): from 6 s (2×2×2 k-mesh, 177 bands, 100 eV screening cutoff) to 46 s (2×2×2 k-mesh, 1,266 bands, 400 eV screening cutoff) on 4 vCPUs, summing to 1.7 min.", "r²SCAN single point with band energies (6 atoms, 5×5×5 k-mesh, bands at 11 k-points): 8 s on 4 vCPUs (AMD EPYC).", "r²SCAN+SOC single point with band energies (6 atoms, 5×5×5 k-mesh, with a search for the band edges over many further k-points): 8 s on 4 vCPUs (Intel Xeon 6975P-C).", "Together these used 7.8 vCPU-minutes."]}}